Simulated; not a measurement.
{"formula": "Y3Ge6N11", "space_group": "P4bm", "property": "refractive index and optical absorption", "method": {"name": "r²SCAN by independent particles, moved to HSE06's gap, without excitons, local fields, phonons or spin–orbit coupling", "program": "dft", "known_error": "In our tests on 54 crystals with direct gaps over 1.2 eV, it missed the refractive index measured below the gap by 3% on average, while Abbe numbers were about a quarter too high, and absorption near the edge was often only half the measured."}, "notes": ["The remaining notes are on the crystal's structure and ground state.", "The gap in r²SCAN is typically 20 to 30% too narrow, by our tests."], "values": {"refractive_index_at_long_wavelengths": 2.23, "electronic_permittivity": 4.98, "refractive_index_at_589_nm": 2.3, "refractive_index_at_589_nm_by_polarisation": {"across c": 2.3, "along c": 2.29}, "birefringence_at_long_wavelengths": 0.013, "birefringence_at_589_nm": 0.016, "abbe_number": 26, "onset_of_direct_absorption_at_1_per_μm_eV": 4.32, "onset_above_band_gap_eV": 0.28, "onset_of_direct_absorption_at_10_per_μm_eV": 4.95, "direct_absorption_at_589_nm_per_μm": 0, "efficiency_of_an_ideal_solar_cell_0.5_μm_thick_by_direct_absorption_percent": 0.0}, "structure": {"cell": {"a": 10.261, "c": 5.107}, "sites": [["Y", "2a", 0, 0, 0], ["Y", "4c", 0.1824, 0.6824, 0.0075], ["Ge", "4c", 0.379, 0.879, 0.0792], ["Ge", "8d", 0.0799, 0.2071, 0.5624], ["N", "2b", 0.5, 0, 0.1345], ["N", "4c", 0.3506, 0.8506, 0.726], ["N", "8d", 0.0795, 0.8165, 0.7082], ["N", "8d", 0.0857, 0.2123, 0.2026]], "relaxed_in": "r²SCAN", "starting_structure": "a calculated one from the Materials Project"}, "ground_state": {"method": "r²SCAN", "program": "dft", "energy_above_hull_meV_per_atom": 34, "magnetic_order": "none"}, "notes_on_the_results": {"notes": ["Every transition is moved up by 0.84 eV, which makes the least direct gap 4.17 eV, as in HSE06. The band gap in HSE06 is 4.04 eV, and without phonons nothing is absorbed between the two.", "The transition across r²SCAN's least direct gap, at Z, is forbidden or nearly so: its Kane energy 2|p|²/m is under 0.01 eV. The first transition at that point whose mean Kane energy is 1 eV or more lies 0.90 eV higher.", "The polarisations' onsets lie close together: their spread, from where one reaches 1 per μm to where all do, is 0.08 eV.", "Up to 11 eV, the mean ε₂, smoothed, has a peak of 7.2 at 6.6 eV.", "The onsets share the error of HSE06's gap. In our tests on crystals other than halides to which it gave 4 to 6 eV, HSE06 missed 14 measured band gaps by 0.4 eV on average, nearly always too narrow, and 28 edges of absorption by as much, either way."]}, "run_times": {"this_property": ["HSE06 single point with band energies (40 atoms, 12 k-points, bands at 4 k-points): 53 s on 16 vCPUs (AMD EPYC).", "r²SCAN single point with independent-particle optics, 2 runs (40 atoms, 32 k-points): 1.9 min (1 k-point for the optics, 92 empty bands) and 37 min (147 empty bands) on 4 vCPUs (AMD EPYC).", "Together these used 2.9 vCPU-hours."]}}